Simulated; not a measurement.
{"formula": "Mn7SiO12", "space_group": "Fdd2", "property": "relaxed structure and ground state", "method": {"name": "AM05", "program": "VASP 6.6.1", "in_general": "The crystal is relaxed with density functional theory in VASP, a plane-wave PAW code, using AM05, a GGA functional, with spin. DFT starts from a learned potential's guess (PET-MAD or PET-OMat) where that lies near the starting structure, and from the starting structure too where the guess goes far. A few collinear magnetic orders are tried wherever a moment survives, and the relaxation keeps the starting symmetry unless such an order lowers it. All this is at 0 K, for perfectly ordered crystals, without zero-point energy, spin–orbit coupling, a Hubbard U or long-range dispersion forces. VASP gives the energies, forces and stresses, and our own optimiser moves the atoms and the cell, with the stress corrected for the finite cutoff."}, "structure": {"cell": {"a": 13.321, "b": 18.51, "c": 13.324}, "sites": [["Mn", "8a", 0, 0, 0], ["Mn", "8a", 0, 0, 0.2284], ["Mn", "8a", 0, 0, 0.4604], ["Mn", "8a", 0, 0, 0.7384], ["Mn", "16b", 0.0197, 0.2498, 0.9796], ["Mn", "16b", 0.1062, 0.1248, 0.5861], ["Mn", "16b", 0.1068, 0.3748, 0.3729], ["Mn", "16b", 0.1238, 0.1246, 0.3547], ["Mn", "16b", 0.1246, 0.3751, 0.104], ["Si", "16b", 0.0003, 0.2499, 0.23], ["O", "16b", 0.0166, 0.0682, 0.8935], ["O", "16b", 0.0182, 0.4304, 0.0621], ["O", "16b", 0.0238, 0.1994, 0.8271], ["O", "16b", 0.0236, 0.3012, 0.1335], ["O", "16b", 0.0258, 0.4323, 0.8498], ["O", "16b", 0.0272, 0.0682, 0.1069], ["O", "16b", 0.0831, 0.1808, 0.4614], ["O", "16b", 0.0856, 0.3185, 0.4962], ["O", "16b", 0.0962, 0.3013, 0.7061], ["O", "16b", 0.0974, 0.1991, 0.2532], ["O", "16b", 0.1205, 0.0675, 0.7049], ["O", "16b", 0.1218, 0.4315, 0.2565]], "relaxed_in": "AM05", "starting_structure": "a measured one from the Crystallography Open Database", "before_relaxation": {"space_group": "I4_1/acd", "origin_choice": 2, "cell": {"a": 9.427, "c": 18.695}, "sites": [["Mn", "8b", 0, 0.25, 0.125], ["Mn", "16c", 0, 0, 0], ["Mn", "16e", 0.0337, 0, 0.25], ["Mn", "16f", 0.2326, 0.4826, 0.125], ["Si", "8a", 0, 0.25, 0.375], ["O", "32g", 0.078, 0.134, 0.9254], ["O", "32g", 0.105, 0.1003, 0.6961], ["O", "32g", 0.1452, 0.0734, 0.0568]]}}, "values": {"volume_Å3_per_atom": 10.27, "density_g_per_cm3": 4.89, "band_gap_eV": 0.11, "least_direct_gap_eV": 0.11, "magnetic_order": "antiferromagnetic", "net_spin_moment_μB_per_formula_unit": 0.0, "largest_atomic_spin_moment_μB": 3.8}, "measured": ["Measured at an unlisted temperature, in space group I4_1/acd: a = 9.427 Å and c = 18.695 Å (Miletich et al., Physics and Chemistry of Minerals, 1998; COD 9006542). The relaxed volume is 1.1% smaller. The relaxed crystal is less symmetric than the measured one: its cell's shape differs by strains of up to 0.6%, and its atoms are displaced by up to 0.12 Å."], "notes_on_the_results": {"notes": ["Relaxed Mn₇SiO₁₂: space group Fdd2, 80 atoms in the primitive cell, 10.27 Å³ per atom, 4.89 g/cm³", "The crystal began in space group I4_1/acd with 80 atoms in the primitive cell, and lost some of that symmetry.", "Neighbours: Mn1, Mn3, Mn5, Mn7, Mn8 and Mn9 have 6 O (4 at 1.84 to 1.97 and 2 at 2.24 to 2.30 Å). Mn2 and Mn4 have 8 O (4 at 2.07 to 2.08 and 4 at 2.43 to 2.69 Å). Mn6 has 6 O (4 at 1.91 to 1.98 and 2 at 2.29 Å). Si has 4 O at 1.63 Å [SiO₄ tetrahedron]. O1 and O8 have 4 Mn (3 at 1.86 to 1.97 and 1 at 2.43 to 2.54 Å). O2 and O7 have 4 Mn (3 at 1.84 to 1.98 and 1 at 2.58 to 2.69 Å). O3, O4, O9 and O10 have 1 Si at 1.63 Å and 3 Mn (1 at 1.96 and 2 at 2.24 to 2.30 Å). O5, O6, O11 and O12 have 4 Mn at 1.88 to 2.30 Å. The shortest Mn–Mn distance is 3.04 Å and Mn–Si 3.29 Å.", "Elemental O couldn't be calculated in AM05, so there is no formation energy.", "Magnetism: antiferromagnetic, with no net moment. Spins are parallel out to 3.10 Å, and opposed in all of the Mn3–Mn8 pairs at 3.17 Å and in half of the Mn5–Mn9 pairs at 3.18 Å. The moments within atomic spheres, whose radii are about 0.4 of each atom's shortest bond and so grow with it, are Mn4 ±3.79, Mn2 ±3.80, Mn9 ±3.00, Mn8 ±3.02, Mn7 ±3.01, Mn6 ±3.21, Mn5 ±3.13, Mn1 ±3.15, Mn3 ±3.12, O3 ±0.08, O10 ±0.09, O6 ±0.04, O12 ±0.03, O2 ±0.03, O7 ±0.03 μB. A doubled cell would be over our limit of 80 atoms, so spins that are one cell apart were parallel in every start.", "This is the lowest state found from ten collinear starts. On the structure relaxed from parallel spins, rougher runs with fewer k-points give the states these energies in meV per Mn, by the share of Mn–Mn pairs that are opposed: this order (none at 3.07 Å, none at 3.09 Å, half at 3.19 Å, half at 3.45 Å and 1/3 at 4.67 Å), −24; none at 3.07 Å, none at 3.09 Å, half at 3.19 Å, half at 3.45 Å and 2/3 at 4.67 Å, −22; none at 3.07 Å, all at 3.09 Å, half at 3.19 Å, half at 3.45 Å and 2/3 at 4.67 Å, −19.5; none at 3.07 Å, half at 3.09 Å, 3/4 at 3.19 Å, 1/4 at 3.45 Å and 2/3 at 4.67 Å, −12.1; all at 3.07 Å, all at 3.09 Å, half at 3.19 Å, half at 3.45 Å and 2/3 at 4.67 Å, −9.4; parallel, 0. With each relaxed and with the full k-points, this state lies 33 meV per Mn below parallel spins. The list leaves out further states, from −6.6 up.", "Band gap (AM05): 0.11 eV, direct, at a point near k = (0.63, 0.24, 0). Here k is in the reciprocal axes of the conventional cell."]}, "run_times": {"this_calculation": ["The learned potential PET-OMat, first guess at the structure, which DFT may not use (80 atoms): 14 s on 4 vCPUs (AMD EPYC).", "VASP, AM05 single point, 16 runs (80 atoms, spin-polarised): from 12 min (16 k-points, light settings) to 77 min (32 k-points) on 32 vCPUs, summing to 8.4 h.", "The learned potential PET-OMat, finite-difference Hessian to precondition DFT's relaxation, 3 runs (80 atoms): 14 to 26 s each on 4 vCPUs, summing to 57 s.", "VASP, AM05 relaxation, 3 runs (80 atoms, spin-polarised): from 99 min (16 k-points, 5 steps) to 2.6 h (16 k-points, 7 steps) on 32 vCPUs, summing to 6.8 h.", "VASP, AM05 single point with band energies (80 atoms, 32 k-points, bands at 100 k-points, spin-polarised): 7.5 h on 32 vCPUs (AMD EPYC).", "Together these used 727 vCPU-hours."]}}